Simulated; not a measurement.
{"formula": "C10H7F3N2O2S", "space_group": "P-1", "property": "effective masses", "method": {"name": "r²SCAN+rVV10 without spin–orbit coupling or phonons, as the bare bands' conductivity masses, averaged over each edge's carriers at 300 K", "program": "The DFT code and BoltzTraP2 26.3.1"}, "notes": ["A carrier's mass is the harmonic mean over directions.", "The distance to the next band is the least at one k-point, among the states within 0.1 eV of the edge.", "A density-of-states mass gives the effective density of states at 300 K, and can lie under the conductivity mass where a band isn't parabolic.", "Values are capped at 50 mₑ. A heavier mass is only rough, and the interpolation's noise can make it far too light.", "Coordinates of k are in the reciprocal axes of the conventional cell.", "The remaining notes are on the crystal's structure and ground state.", "In a crystal of molecules, the gap in r²SCAN+rVV10 was typically 35 to 45% narrower than by G₀W₀ in our tests."], "values": {"electron_mass_mₑ": 17, "electron_masses_by_direction_mₑ": {"at 2° from a": 6.9, "at 12° from c": 40, "at 7° from the normal to the ac plane": "over 50"}, "electron_density_of_states_mass_mₑ": 12, "effective_density_of_conduction_states_at_300_K_per_cm3": 1e+21, "conduction_bottom_at": "zone-boundary point k = (0, 0, 0.5)", "distance_to_the_next_conduction_band_eV": 0.17, "hole_mass_mₑ": 11, "hole_masses_by_direction_mₑ": {"at 24° from [101]": 6.7, "at 11° from [10−1]": 11, "at 11° from the normal to the ac plane": "over 50"}, "hole_density_of_states_mass_mₑ": 7.7, "effective_density_of_valence_states_at_300_K_per_cm3": 5.4e+20, "valence_top_at": "zone-boundary point k = (0, 0.5, −0.5)", "distance_to_the_next_valence_band_eV": 0.06}, "structure": {"cell": {"a": 6.586, "b": 8.859, "c": 10.128, "alpha": 108.26, "beta": 98.21, "gamma": 109.9}, "sites": [["C", "2i", 0.0226, 0.3146, 0.08], ["C", "2i", 0.1965, 0.9251, 0.389], ["C", "2i", 0.2278, 0.0528, 0.3349], ["C", "2i", 0.2386, 0.847, 0.5995], ["C", "2i", 0.2502, 0.9722, 0.5406], ["C", "2i", 0.3113, 0.2294, 0.4288], ["C", "2i", 0.3295, 0.1504, 0.6357], ["C", "2i", 0.3594, 0.278, 0.5765], ["C", "2i", 0.3628, 0.0628, 0.837], ["C", "2i", 0.3786, 0.1901, 0.7862], ["H", "2i", 0.1317, 0.7889, 0.3178], ["H", "2i", 0.19, 0.0187, 0.2192], ["H", "2i", 0.1903, 0.7112, 0.5331], ["H", "2i", 0.3347, 0.3275, 0.3832], ["H", "2i", 0.4065, 0.085, 0.9506], ["H", "2i", 0.4194, 0.413, 0.6492], ["H", "2i", 0.4315, 0.3224, 0.8626], ["O", "2i", 0.059, 0.454, 0.3521], ["O", "2i", 0.1952, 0.4984, 0.8232], ["N", "2i", 0.2979, 0.8935, 0.7427], ["N", "2i", 0.3317, 0.7807, 0.8052], ["S", "2i", 0.117, 0.6138, 0.7808], ["F", "2i", 0.0518, 0.1726, 0.0834], ["F", "2i", 0.1031, 0.7267, 0.052], ["F", "2i", 0.224, 0.4386, 0.1035]], "relaxed_in": "r²SCAN+rVV10", "starting_structure": "a measured one from the Crystallography Open Database"}, "ground_state": {"method": "r²SCAN+rVV10", "program": "dft", "energy_above_hull_meV_per_atom": 361, "magnetic_order": "none"}, "notes_on_the_results": {"notes": ["Electrons, whose edge lies at the zone-boundary point k = (0, 0, 0.5): 6.90 mₑ at 2° from a, 40.1 at 12° from c and 190 at 7° from the normal to the ac plane, with a harmonic mean of 17.1. Their density-of-states mass, with all bands and valleys, is 11.7 mₑ. At the edge's own wavevector, the next band lies 0.57 eV higher. Among the states within 0.1 eV of the edge, that vertical distance falls to about 0.17 eV.", "Holes, whose edge lies at the zone-boundary point k = (0, 0.5, −0.5): 6.66 mₑ at 24° from [101], 10.7 at 11° from [10−1] and 56 at 11° from the normal to the ac plane, with a harmonic mean of 11.5. Their density-of-states mass, with all bands and valleys, is 7.72 mₑ. At the edge's own wavevector, the next band lies 0.18 eV lower. Among the states within 0.1 eV of the edge, that vertical distance falls to about 0.06 eV."], "on_the_method": {"known_error": "We have no test on crystals of molecules or on bands as narrow as its electrons' and holes', whose masses depend strongly on the functional, and whose real carriers often hop as small polarons."}}, "run_times": {"this_property": ["r²SCAN+rVV10 single point with band energies, 5 runs (50 atoms, 24 k-points): from 16 s (bands at 158 k-points) to 97 s (bands at 320 k-points) on 16 vCPUs, summing to 3.6 min.", "BoltzTraP2, band interpolation and Boltzmann transport (50 atoms, 4 bands, 482 irreducible k-points): 4 s on 4 vCPUs (Intel Xeon).", "Together these used 58 vCPU-minutes."]}}